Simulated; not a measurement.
{"formula": "Ag6Mo10O33", "space_group": "P-1", "property": "the electronic and static permittivities, Born charges and optical vibrations at Γ", "method": {"name": "the dielectric response, starting from the crystal as relaxed in revPBE+D3", "program": "our DFT code", "run_in": "revPBE+D3", "as_run": ["Our DFT code calculated the response to a field and the vibrations at Γ by perturbation theory in revPBE+D3, for the relaxed crystal."], "by_quantity": ["birefringence: revPBE+D3, of the electrons alone, at long wavelengths; in size", "refractive index: revPBE+D3, of the electrons alone, at long wavelengths"], "in_general": "Perturbation theory gives the electronic permittivity and, except in most magnets, the Born charges. Where it can't take the ground state's functional, another stands in. Harmonic vibrations give the ions' part. Against measurements, r²SCAN's electronic permittivity was typically 5% off (HSE06's 2%), at worst 31% high or 66% low, and the top frequency 3%. Across 120 crystals, r²SCAN's static permittivity was typically 4% off below 20, and 21% above. Our DFT code gives the electrons' response and force constants. A repeat uses VASP. Our own scripts take slopes where runs give only forces or Berry phases, impose symmetry and sum rules, find the modes, and apply Gonze and Lee's formulas."}, "notes": ["Our DFT code calculated the response to a field and the vibrations at Γ by perturbation theory in revPBE+D3, for the relaxed crystal."], "caution": "Some of these results are doubtful; see the notes after them.", "structure": {"cell": {"a": 7.556, "b": 8.289, "c": 11.486, "alpha": 81.41, "beta": 77.55, "gamma": 73.76}, "sites": [["Ag", "2i", 0.1824, 0.4836, 0.2148], ["Ag", "2i", 0.3479, 0.0066, 0.2565], ["Ag", "2i", 0.4089, 0.5033, 0.7642], ["Mo", "2i", 0.0698, 0.7637, 0.5152], ["Mo", "2i", 0.1408, 0.2037, 0.9742], ["Mo", "2i", 0.1796, 0.0064, 0.6814], ["Mo", "2i", 0.2973, 0.8011, 0.993], ["Mo", "2i", 0.4349, 0.2284, 0.4875], ["O", "1a", 0, 0, 0], ["O", "2i", 0.0327, 0.0034, 0.378], ["O", "2i", 0.0455, 0.6258, 0.6423], ["O", "2i", 0.0959, 0.178, 0.765], ["O", "2i", 0.1162, 0.6699, 0.0249], ["O", "2i", 0.1681, 0.2076, 0.1195], ["O", "2i", 0.1749, 0.6417, 0.3992], ["O", "2i", 0.1874, 0.1794, 0.5093], ["O", "2i", 0.2161, 0.8322, 0.7867], ["O", "2i", 0.2414, 0.3587, 0.8922], ["O", "2i", 0.2939, 0.827, 0.5328], ["O", "2i", 0.3327, 0.797, 0.1378], ["O", "2i", 0.3453, 0.012, 0.925], ["O", "2i", 0.3901, 0.3814, 0.5817], ["O", "2i", 0.4115, 0.3343, 0.345], ["O", "2i", 0.4428, 0.0169, 0.6194], ["O", "2i", 0.4934, 0.6608, 0.9247]], "relaxed_in": "revPBE+D3", "starting_structure": "a calculated one from the Materials Project"}, "values": {"electronic_permittivity": 5.18, "static_permittivity": null, "refractive_index": 2.275, "birefringence": 0.226, "lowest_optical_vibration_at_Γ_in_cm⁻¹": 18, "highest_vibration_at_Γ_without_the_longitudinal_shift_in_cm⁻¹": 953, "highest_vibration_at_Γ_with_the_longitudinal_shift_in_cm⁻¹": 966}, "notes_on_the_results": {"notes": ["Electronic permittivity ε∞, with the ions held: principal values of 4.61, 5.30 and 5.63, with a mean of 5.18. Well below the gap and above the vibrations, the mean gives a refractive index of 2.275, and the birefringence is 0.226.", "Born charges in e, as means over directions, with their range over an element's sites: Ag +1.33 to +1.60, Mo +4.62 to +5.59, O −2.85 to −1.24.", "The static permittivity is too unsure to count as a result. A polar vibration, at 18 cm⁻¹, is too near zero to tell whether the crystal would distort, since for such a vibration a real frequency under 20 cm⁻¹ can't be told from an imaginary one. As calculated, the static permittivity would be principal values of 13.5, 20.2 and 62.1, with a mean of 31.9. The polar vibrations' mean frequency, weighted by what each adds and taken over inverse squares, is only roughly 25 cm⁻¹.", "Optical vibrations at Γ, without the longitudinal shift, run from 18 to 953 cm⁻¹, and number 144. The lowest one's kinetic energy is 64% Ag, 19% O and 16% Mo, and the highest one's 88% O and 12% Mo. With the field that a long polar wave brings, the highest frequency in any direction is 966 cm⁻¹."], "on_the_method": {"caveats": ["The static permittivity is too unsure to count as a result. A polar vibration, at 18 cm⁻¹, is too near zero to tell whether the crystal would distort, since for such a vibration a real frequency under 20 cm⁻¹ can't be told from an imaginary one.", "D3's coefficients change steeply with this crystal's size, which may have given it a false cell, energy, modulus or magnetic order."]}}, "run_times": {"this_calculation": ["Our DFT code, revPBE+D3 DFPT Γ-point phonons, permittivity and Born charges with their ground state (49 atoms, 24 k-points, 192-point k-mesh for the field's response in a reduced basis): 2.4 h on 32 vCPUs (Intel Xeon)."]}}